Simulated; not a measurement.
{"formula": "In2Se3", "space_group": "Imm2", "property": "point defect", "of": {"defect": "Cr on In's site"}, "method": {"name": "HSE06 supercell at one k-point, with the atoms held where r²SCAN+rVV10 left them after a search in PBEsol, and corrected for its size", "program": "VASP 6.6.1, with our DFT code for the band gap and the permittivities, and pydefect 0.10.1 for the correction", "known_error": "Twelve levels of V to Ni in five semiconductors, none an oxide or halide, lay 0.2 eV too near the valence band on average and up to 0.75."}, "notes": ["Charges from +3 to −3 were calculated, in a supercell of 50 atoms whose images lie 12.3 Å apart. There, at one mean-value k-point, away from Γ, VASP relaxed 40 defect structures with PBEsol, and then, with r²SCAN+rVV10, the best at each charge that the defect held. A relaxation stops, often at its first step in the second functional, once it is predicted to gain under 4 meV more in the first or 8 meV in the second, and that gain is counted. One that runs out of steps may have up to 50 meV left. The size correction (after Kumagai and Oba) uses a static permittivity of 9.5 to 16.2 by axis.", "VASP then ran HSE06 on four of the defect's structures and on the perfect cell, with the atoms held. Those are the states that were stable in r²SCAN or might become so, with any other spin that lay lowest in PBEsol but that neither of the two could hold, and the hybrid hasn't tested any other charge. The valence-band top is the perfect cell's highest level, moved by r²SCAN's step from its k-point to the true top, and the gap of 1.1 eV is HSE06's by our DFT code.", "Where Cr has a partly filled d or f shell, its levels are less sure, since its structures and spins come from semilocal functionals, and a hybrid too can misplace such a shell.", "Only the nearest neighbours are listed, so longer bonds may be left out."], "caution": "The crystal's structure or ground state is in some doubt; see the notes after the results.", "values": {"host_band_gap_eV": 1.13, "stable_charges": [0, -1], "transition_levels": [{"charges": "0/-1", "above_valence_band_eV": 0.6, "below_conduction_band_eV": 0.54}]}, "structure": {"cell": {"a": 4.084, "b": 12.31, "c": 5.777}, "sites": [["In", "4d", 0, 0.1584, 0], ["Se", "2a", 0, 0, 0.2767], ["Se", "4d", 0, 0.3473, 0.2102]], "relaxed_in": "r²SCAN+rVV10", "starting_structure": "a guess, made by putting other elements into another crystal's structure, and relaxing or resizing it with learned potentials"}, "ground_state": {"method": "r²SCAN+rVV10", "program": "our DFT code", "energy_above_hull_meV_per_atom": 14, "magnetic_order": "none"}, "notes_on_the_results": {"notes": ["As the Fermi level rises through the gap, the defect's charge goes from 0 to −1. (0/−1) lies 0.60 eV above the valence-band top and 0.54 eV below the conduction-band bottom. No positive state was found to be stable in the gap (though the crossing (+1/0) lies only 0.16 eV inside the valence band).", "Counting from the valence-band top, the study from r²SCAN+rVV10's energies, in the same gap, has (+1/0) at 0.15 eV; (0/−1) at 0.79 eV.", "At a charge of 0, with three unpaired electrons and 85% of the atoms' spin on one Cr, it has 4 Se at 2.31 to 2.47 Å, where In had 4 Se at 2.52 to 2.64 Å. At a charge of −1, with four unpaired electrons and 92% of the atoms' spin on one Cr, it has 4 Se at 2.37 to 2.58 Å, where In had 4 Se at 2.52 to 2.64 Å.", "These further numbers aren't settled. A state at a charge of +3 isn't counted, since a carrier is held only weakly or loosely, and a distortion that wasn't calculated might trap it. If it is counted, then by HSE06's own states, at +3, +1, 0 and −1, the uncounted state at a charge of +3 misses being stable by 0.61 eV.", "The remaining notes are on the crystal's structure and ground state.", "The crystal lies 14 meV per atom above another structure of this formula, one built by analogy with a form of In₂S₃, in space group I4_1/amd.", "Another structure of this formula, a measured one (COD 2106380) in space group P6_1, lies 10 meV per atom below the crystal.", "At its size, the gap in r²SCAN+rVV10 is typically 20 to 40% too narrow, by our tests, and can be under half the real one."]}, "run_times": {"this_property": ["Our DFT code, r²SCAN single point, 2 runs (5 atoms): 4 s (64 k-points) and 12 s (243 k-points) on 4 vCPUs.", "Our DFT code, r²SCAN single point with band energies, 2 runs (5 atoms, 144 k-points): 8 s (bands at 8 k-points) and 21 s (bands at 163 k-points) on 4 vCPUs.", "Our DFT code, HSE06 single point with band energies (5 atoms, 135 k-points, bands at 1 k-point): 65 s on 16 vCPUs (Intel Xeon).", "Our DFT code, r²SCAN single point with band energies (5 atoms, 135 k-points, bands at 4 k-points): 9 s on 4 vCPUs (Intel Xeon).", "Our DFT code, r²SCAN DFPT Γ-point phonons, permittivity and Born charges with their ground state (5 atoms, 243 k-points, further k-points of its own for the field's response): 67 s on 16 vCPUs (Intel Xeon).", "pydefect, finite-size charge corrections, 45 runs: 2 to 4 s each on 4 vCPUs, summing to 1.8 min.", "Its runs, timed or not, include those on the perfect crystal, and the semilocal search for the defect's structures."]}}